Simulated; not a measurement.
{"formula": "YGaCl4", "space_group": "C2/c", "property": "refractive index and optical absorption", "method": {"name": "r²SCAN+rVV10 by independent particles, moved to HSE06's gap, without excitons, local fields, phonons or spin–orbit coupling", "program": "dft", "known_error": "In our tests on 54 crystals with direct gaps over 1.2 eV, it missed the refractive index measured below the gap by 3% on average, while Abbe numbers were about a quarter too high, and absorption near the edge was often only half the measured."}, "notes": ["The onsets rest on HSE06's gap, which is too narrow in such halides, and leave out excitons, which lower a real edge and so take back part of that error. In our tests on five, that gap lay from 1.5 eV under the measured edge of absorption to 0.3 above it.", "Coordinates of k are in the reciprocal axes of the conventional cell.", "The remaining notes are on the crystal's structure and ground state.", "The gap of a halide in r²SCAN+rVV10 is typically 25 to 35% too narrow, by our tests."], "structure": {"cell": {"a": 15.795, "b": 6.425, "c": 7.034, "beta": 106.92}, "sites": [["Y", "4c", 0.25, 0.25, 0], ["Ga", "4e", 0, 0.2278, 0.25], ["Cl", "8f", 0.0944, 0.0924, 0.9613], ["Cl", "8f", 0.1893, 0.4144, 0.6394]], "relaxed_in": "r²SCAN+rVV10", "starting_structure": "a calculated one from the Alexandria database"}, "values": {"refractive_index_at_long_wavelengths": 1.88, "electronic_permittivity": 3.53, "refractive_index_at_589_nm": 1.93, "refractive_index_at_589_nm_by_polarisation": {"nearly perpendicular to the ab plane": 1.91, "along b": 1.92, "at 4° from a": 1.96}, "birefringence_at_long_wavelengths": 0.039, "birefringence_at_589_nm": 0.046, "abbe_number": 24, "onset_of_direct_absorption_at_1_per_μm_eV": 4.58, "onset_above_band_gap_eV": 0.21, "onset_of_direct_absorption_at_10_per_μm_eV": 4.64, "direct_absorption_at_589_nm_per_μm": 0, "efficiency_of_an_ideal_solar_cell_0.5_μm_thick_by_direct_absorption_percent": 0.0}, "ground_state": {"method": "r²SCAN+rVV10", "program": "dft", "energy_above_hull_meV_per_atom": 80, "magnetic_order": "none"}, "notes_on_the_results": {"notes": ["Every transition is moved up by 0.63 eV, which makes the least direct gap 4.57 eV, as in HSE06. The band gap in HSE06 is 4.38 eV, and without phonons nothing is absorbed between the two.", "The transition across r²SCAN+rVV10's least direct gap, at the zone-boundary point k = (1, 0, 0), is forbidden or nearly so: its Kane energy 2|p|²/m is under 0.01 eV. The first transition at that point whose mean Kane energy is 1 eV or more lies 0.95 eV higher. But absorption is strong just above that gap, so the transition across the least direct gap doesn't describe the edge.", "The polarisations' onsets lie close together: their spread, from where one reaches 1 per μm to where all do, is 0.03 eV.", "Up to 12 eV, the mean ε₂, smoothed by 0.1 eV, has a peak of 6.4 at 6.5 eV."]}, "run_times": {"this_property": ["HSE06 single point with band energies (12 atoms, 16 k-points, bands at 4 k-points): 18 s on 16 vCPUs (Intel Xeon).", "r²SCAN+rVV10 single point with independent-particle optics (12 atoms, 48 k-points, 123 bands, k·p interpolation between the k-points): 52 s on 4 vCPUs (Intel Xeon).", "r²SCAN+rVV10 single point with independent-particle optics (12 atoms, 48 k-points, 1 k-point for the optics, 40 empty bands): 47 s on 4 vCPUs (Intel Xeon).", "Together these used 11 vCPU-minutes."]}}